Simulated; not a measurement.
{"reaction": "Ir(thd)(chd) → Ir(thd) + chd", "what": "Loss of chd from (1,3-cyclohexadiene)(2,2,6,6-tetramethyl-3,5-heptanedionato)iridium as a neutral molecule, in the gas", "ligands": {"thd": "2,2,6,6-tetramethyl-3,5-heptanedionato", "chd": "1,3-cyclohexadiene"}, "about": "Each species is calculated as one uncharged molecule in vacuum, in its lowest form found, whatever its form in a real solid, liquid or vapour. Molecules are chosen to fill series, and some have never been made.", "series": ["Loss of chd from Ir(chd)Z as a neutral molecule, in the gas"], "method": {"program": "The DFT code, in Gaussian basis sets, with all electrons and scalar relativity (X2C).", "structures": "Shapes, conformers and spins were searched with the learned potential OrbMol-v2. The lowest few of each spin were then relaxed in PBE0-D3(BJ), which also gave the harmonic vibrations. That used x2c-TZVPPall on C and H, and the energies' basis on other atoms.", "energies": "Single points on those structures, each with a search for lower electronic states, in x2c-TZVPPall (quadruple zeta from K on) with added diffuse functions, and with no counterpoise correction. Open shells are unrestricted, and so is a singlet where that lowers it. Each species has the spin that is lowest in ωB97M-V, which is the main method. ωB97M(2) is a double hybrid. Its second-order term can fail badly for a partly filled d shell, above all in the first row.", "thermal_terms": "An ideal gas at 1 bar, of rigid rotors with PBE0-D3(BJ)'s unscaled harmonic vibrations. The entropy of modes under about 100 cm⁻¹ is damped by Grimme's formula. Only one conformer counts, so entropies and free energies of floppy molecules are rough. All the methods share these terms, and the spin–orbit shift.", "charges_and_bond_orders": "Intrinsic charges and spin populations come from the DFT code's own form of intrinsic atomic orbitals, and bond orders are Wiberg–Mayer indices in similar orbitals.", "spin_orbit_coupling": "Its shift is that of self-consistent two-component PBE0, in a triple-zeta basis with spin–orbit core potentials on heavy atoms. A light degenerate radical has its first-order lowering instead, and a free F, Cl or Br atom has its hydride's shift plus that lowering (an atom's from the DFT code's built-in PBE atom)."}, "check_against_measurements": "This reaction counts as unchecked, as the check had too few cases like it. On 25 measured binding enthalpies of neutral ligands (mostly CO on transition metals, and amines and ethers on group 13), ωB97M-V is off by a mean of 13 kJ/mol (12%), and misses the marks that were set beforehand.", "check_of_the_search": "Of 139 random reactions that were searched again, with 2.5 times the effort and other random starts, 0 of 263 species and 2 of 32 saddles came out over 4 kJ/mol lower. The largest fall in a barrier was 41 kJ/mol (13%). The reaction enthalpies moved by a mean of 0.1 kJ/mol (0.04%). That leaves out 1 whose repeat hadn't ended.", "products_less_reactants": {"enthalpy_at_298_K_kJ_per_mol": {"ωB97M-V": 403.9, "PBE0-D3(BJ)": 414.8, "r²SCAN-D4": 412.8, "ωB97M(2)": 437.6}, "agreement": "The 4 values agree on its sign. They span 34 kJ/mol, or 8% of ωB97M-V's.", "its_parts_kJ_per_mol": {"ωB97M-V electronic energy": 421.2, "spin–orbit shift": -11.0, "PBE0-D3(BJ) zero-point energy": -7.2, "heating to 298 K": 0.8}, "PBE0-D3(BJ)_entropy_at_298_K_J_per_mol_K": 197, "ωB97M-V_Gibbs_energy_at_1_bar_kJ_per_mol": {"298 K": 345, "500 K": 303, "700 K": 261}, "D3(BJ)_dispersion's_part_of_PBE0's_value_kJ_per_mol": 18.2}, "the_broken_bond_in_PBE0-D3(BJ)": {"ligand": "chd", "binds": "by 4 of its 4 possible donor atoms", "distances_Å": {"Ir–C": [2.069, 2.07, 2.102, 2.103]}, "sum_of_those_bonds'_orders": 2.2, "ligand's_intrinsic_charge_e": -0.22, "ligand's_Bader_charge_e": -0.15, "electronic_energy_to_part_the_unrelaxed_fragments_kJ_per_mol": 640, "their_relaxation_afterwards_kJ_per_mol": {"the rest": -48, "the ligand": -159}}, "ceilings_on_the_rate": {"method": "A rough ceiling, as no path was searched: the equilibrium constant, times the rate at which the two products would rejoin if every collision of hard spheres 5 Å across did so, and at most kT/h. A barrier to rejoining, a change of spin or the need to line up makes the real rate lower, perhaps by powers of ten. It's the forward rate alone, in the high-pressure limit, so a small molecule at a reactor's pressure can be far slower, and a surface far faster. The rates aren't checked against measurements, and an error of 10 kJ/mol changes one 8-fold at 300 °C. The methods share their entropies, whose error can be tenfold too, and isn't in the spread.", "200 °C": {"log10_of_the_rate_per_s": {"ωB97M-V": -24.4, "PBE0-D3(BJ)": -25.6, "r²SCAN-D4": -25.3, "ωB97M(2)": -28.1}, "spread_across_methods_in_powers_of_ten": 3.7, "in_ωB97M-V": {"set_by": "the products' parting", "ΔH_kJ_per_mol": 402, "log10_of_the_prefactor_of_exp(−ΔH/RT)_per_s": 20.0}}, "300 °C": {"log10_of_the_rate_per_s": {"ωB97M-V": -16.5, "PBE0-D3(BJ)": -17.5, "r²SCAN-D4": -17.4, "ωB97M(2)": -19.6}, "spread_across_methods_in_powers_of_ten": 3.1, "in_ωB97M-V": {"set_by": "the products' parting", "ΔH_kJ_per_mol": 401, "log10_of_the_prefactor_of_exp(−ΔH/RT)_per_s": 20.0}}, "400 °C": {"log10_of_the_rate_per_s": {"ωB97M-V": -11.1, "PBE0-D3(BJ)": -11.9, "r²SCAN-D4": -11.8, "ωB97M(2)": -13.7}, "spread_across_methods_in_powers_of_ten": 2.6, "in_ωB97M-V": {"set_by": "the products' parting", "ΔH_kJ_per_mol": 399, "log10_of_the_prefactor_of_exp(−ΔH/RT)_per_s": 19.9}}}, "species": [{"species": "Ir(thd)(chd)", "name": "(1,3-cyclohexadiene)(2,2,6,6-tetramethyl-3,5-heptanedionato)iridium", "formula": "C17H27IrO2", "spin": "singlet", "spins_tried": ["singlet", "triplet"], "starts_relaxed": {"by the learned potential": 54, "by DFT, until clearly higher": 4}, "in_PBE0-D3(BJ)": {"bonds_to_the_centre": [{"ligand": "thd", "count": 1, "binds": "by 2 of its 2 possible donor atoms", "distances_Å": {"Ir–O": [2.022, 2.023]}, "sum_of_those_bonds'_orders": 0.78, "ligand's_intrinsic_charge_e": -0.48}, {"ligand": "chd", "count": 1, "binds": "by 4 of its 4 possible donor atoms", "distances_Å": {"Ir–C": [2.069, 2.07, 2.102, 2.103]}, "sum_of_those_bonds'_orders": 2.2, "ligand's_intrinsic_charge_e": -0.22}], "angles_degrees": {"O–Ir–O": [88], "O–Ir–chd": [136]}, "centre's_charge_e": {"intrinsic": 0.7, "Bader": 0.77}, "dipole_moment_D": 1.37, "highest_filled_level_eV": -5.8, "orbital_gap_eV": 4.65, "zero_point_energy_kJ_per_mol": 1072.8, "entropy_at_298_K_J_per_mol_K": 632, "strongest_harmonic_infrared_bands_[cm⁻¹,km/mol]": [[1456, 111], [1577, 505], [1612, 420], [3041, 190], [3123, 204]], "atoms_Å": "Ir 0.000 0.000 0.000; C -2.855 2.320 2.955; C -3.202 0.837 2.794; C -2.580 0.039 3.943; C -4.715 0.669 2.827; C -2.561 0.348 1.498; O -1.301 0.508 1.463; C -3.326 -0.206 0.473; C -2.821 -0.629 -0.756; C -3.737 -1.165 -1.852; C -5.207 -1.201 -1.454; C -3.271 -2.584 -2.190; C -3.568 -0.265 -3.079; O -1.594 -0.602 -1.088; H -1.776 2.466 2.943; H -3.249 2.691 3.903; H -3.291 2.914 2.149; H -2.973 0.396 4.898; H -2.816 -1.024 3.855; H -1.496 0.151 3.947; H -5.204 1.237 2.033; H -5.011 -0.378 2.738; H -5.096 1.039 3.781; H -4.387 -0.278 0.626; H -5.379 -1.844 -0.589; H -5.793 -1.600 -2.284; H -5.591 -0.204 -1.228; H -3.869 -2.984 -3.012; H -3.386 -3.249 -1.332; H -2.223 -2.585 -2.487; H -3.898 0.754 -2.866; H -4.168 -0.651 -3.906; H -2.524 -0.230 -3.390; C 1.868 1.511 -1.725; C 2.022 2.131 -0.330; C 1.594 1.154 0.740; C 1.946 -0.218 0.671; C 1.798 -0.800 -0.641; C 1.327 0.104 -1.628; H 1.184 2.106 -2.332; H 2.825 1.499 -2.260; H 3.056 2.444 -0.148; H 1.410 3.031 -0.245; H 1.477 1.571 1.736; H 2.148 -0.833 1.538; H 1.884 -1.868 -0.793; H 0.993 -0.338 -2.563"}}, {"species": "Ir(thd)", "name": "(2,2,6,6-tetramethyl-3,5-heptanedionato)iridium", "formula": "C11H19IrO2", "spin": "singlet", "spins_tried": ["singlet", "triplet", "quintet"], "starts_relaxed": {"by the learned potential": 50, "by DFT, until clearly higher": 4}, "in_PBE0-D3(BJ)": {"bonds_to_the_centre": [{"ligand": "thd", "count": 1, "binds": "by 2 of its 2 possible donor atoms", "distances_Å": {"Ir–O": [1.884, 1.885]}, "sum_of_those_bonds'_orders": 1.48, "ligand's_intrinsic_charge_e": -0.31}], "angles_degrees": {"O–Ir–O": [102]}, "centre's_charge_e": {"intrinsic": 0.31, "Bader": 0.52}, "dipole_moment_D": 2.32, "highest_filled_level_eV": -5.3, "orbital_gap_eV": 3.8, "zero_point_energy_kJ_per_mol": 743.5, "entropy_at_298_K_J_per_mol_K": 527, "strongest_harmonic_infrared_bands_[cm⁻¹,km/mol]": [[1388, 60], [1521, 76], [1562, 359], [3049, 139], [3125, 197]], "atoms_Å": "Ir 0.000 0.000 0.000; C 1.562 -5.059 -0.032; C 1.817 -3.670 -0.602; C 1.654 -3.717 -2.125; C 3.245 -3.239 -0.252; C 0.860 -2.618 -0.058; O 1.078 -1.447 -0.543; C -0.139 -2.920 0.870; C -1.083 -2.074 1.456; C -2.112 -2.570 2.464; C -2.000 -4.062 2.745; C -1.907 -1.798 3.771; C -3.506 -2.270 1.903; O -1.184 -0.815 1.218; H 0.562 -5.421 -0.275; H 1.689 -5.083 1.052; H 2.281 -5.757 -0.464; H 1.851 -2.741 -2.569; H 0.642 -4.020 -2.400; H 2.354 -4.440 -2.549; H 3.386 -3.196 0.830; H 3.468 -2.256 -0.664; H 3.958 -3.958 -0.661; H -0.190 -3.951 1.175; H -2.765 -4.346 3.470; H -1.029 -4.325 3.169; H -2.160 -4.659 1.845; H -0.919 -1.994 4.190; H -2.656 -2.107 4.503; H -2.002 -0.724 3.609; H -3.675 -2.808 0.968; H -3.628 -1.204 1.711; H -4.268 -2.583 2.620"}}, {"species": "chd", "name": "1,3-cyclohexadiene", "formula": "C6H8", "smiles": "C1=CCCC=C1", "spin": "singlet"}], "run_times": ["search over shapes, conformers and spins, with the learned potential OrbMol-v2, 3 runs (14 to 47 atoms): 26 to 912 s each on 4 vCPUs (AMD EPYC).", "PBE0-D3(BJ) relaxations and vibrations, in the DFT code (47 atoms): 1,302 s on 32 vCPUs (AMD EPYC).", "single points in four functionals, with PBE0's charges and bond orders, in the DFT code (47 atoms): 646 s on 32 vCPUs (AMD EPYC).", "PBE0-D3(BJ) relaxations and vibrations, in the DFT code (33 atoms): 1,377 s on 16 vCPUs (AMD EPYC).", "single points in four functionals, with PBE0's charges and bond orders, in the DFT code (33 atoms): 1,115 s on 16 vCPUs (AMD EPYC).", "PBE0-D3(BJ) relaxations and vibrations, in the DFT code (14 atoms): 26 s on 4 vCPUs (AMD EPYC).", "single points in four functionals, with PBE0's charges and bond orders, in the DFT code (14 atoms): 58 s on 4 vCPUs (AMD EPYC).", "PBE0 single points without and with spin–orbit coupling, in the DFT code, 2 runs (33 to 47 atoms): 80 to 87 s each on 16 vCPUs (AMD EPYC, Intel Xeon).", "PBE0 single points without and with spin–orbit coupling, in the DFT code (14 atoms): 6 s on 4 vCPUs (AMD EPYC).", "PBE0-D3(BJ) single points of the two unrelaxed fragments, in the DFT code (33 atoms): 137 s on 16 vCPUs (AMD EPYC)."]}